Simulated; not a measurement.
{"formula": "Ni5Cu4", "space_group": "I4/mmm", "property": "magnetocrystalline anisotropy and orbital moments", "method": {"name": "r²SCAN with spin–orbit coupling, in the projected form, by second variation, summed by tetrahedra, without the spins' canting", "program": "dft", "known_error": "On 20 ferromagnetic metals in our tests, given their measured structures and orders, it had the measured easy direction for 16 and the anisotropy constant within a factor of two for 10, but another order can reverse its sign. r²SCAN has no unique form for spins that can tilt. On 60 random magnets with small cells, in the DFT code but with smearing, older PAW data and coarser k-meshes, the spin–orbit part in its multicollinear form, which we trust less, differed from the projected form's by a median of 21%, and had the other sign for 6."}, "notes": ["The anisotropy is for 0 K, and includes the dipolar energy. We haven't tested the orbital moments against measurements.", "An element's sites are numbered as they come in the structure.", "The remaining notes are on the crystal's structure and ground state.", "r²SCAN can give a metal moments that are too large, or that the real one lacks, and can choose the wrong order."], "caution": "Some of these results are doubtful; see the notes after them.", "values": {"anisotropy_constant_MJ_per_m3": -0.075, "anisotropy_energy_meV_per_magnetic_atom": -0.0092, "easy_plane_at_right_angles_to": "c", "direction_is_clear_of_the_k_point_error": false, "spin_magnetisation_T": 0.28, "orbital_moments_μB": {"spins along c": {"Ni1": 0.045, "Ni2": 0.048}, "spins along a": {"Ni1": 0.038, "Ni2": 0.045}}}, "structure": {"cell": {"a": 7.454, "c": 3.518}, "sites": [["Ni", "2a", 0, 0, 0], ["Ni", "8h", 0.3355, 0.3355, 0], ["Cu", "8i", 0.331, 0, 0]], "relaxed_in": "r²SCAN", "starting_structure": "a calculated one from the Alexandria database"}, "ground_state": {"method": "r²SCAN", "program": "dft", "energy_above_hull_meV_per_atom": 58, "magnetic_order": "ferromagnetic", "kind_of_order_is_decided_in_this_method": false}, "notes_on_the_results": {"notes": ["Spin–orbit coupling is added to the collinear state by second variation. In r²SCAN the spin moments within atomic spheres are Ni1 0.48, Ni2 0.52 μB.", "The spins come out lying in the plane at right angles to c. Along c they cost 0.0092 meV per magnetic atom more, so K = −0.075 MJ/m³, to within about 0.096 from the k-points and how they are summed. K is too near its error, so which direction is easier isn't settled.", "In meV per magnetic atom, the energy along a less that along c is made of +0.0135 from spin–orbit coupling in second variation with smearing, −0.0234 from removing the smearing and +0.0007 from the dipolar fields between the atoms (without a sample's shape). Half the change in each element's spin–orbit energy is Ni +0.0047, Cu +0.0122. That splits what two elements cause together equally between them, and would add up to the first part if second order were exact. The shares leave out what removing the smearing adds, so they are at best a rough guide to which element causes the anisotropy.", "Orbital moments are means over a site's atoms, projected on orthogonalised (Löwdin) atomic orbitals, in second variation, and positive where parallel to the atom's spin.", "The anisotropy field 2|K|/M would be 0.69 T, but no field, magnetic hardness or energy product is given as a value, since K's sign isn't settled.", "The dipolar part is summed over the spin density of the run without spin–orbit coupling. It leaves out each atom's field on itself, taking an atom to be all the points that lie nearest to it.", "In its projected form, r²SCAN sees the spin density only along the direction that is being tested, so a tilt of the spins away from that direction has no exchange field. Symmetry lets the spins cant when they lie along some of these directions. The projected form leaves out the energy of that canting, which can exceed the whole anisotropy, and reverse its sign.", "The finest k-mesh has 10,125 points. The directions' energies are summed on it by tetrahedra, which have no smearing but converge more slowly with the k-mesh. The density, the spin and orbital moments and the elements' shares have a Gaussian smearing of 0.1 eV. The PAW data and the cutoff, of 528 eV, are the defaults of the DFT code.", "The remaining notes are on the crystal's structure and ground state.", "The magnetic order is undecided, since the lowest states are too close to rank with confidence."]}, "run_times": {"this_property": ["r²SCAN single point (9 atoms, 375 k-points, spin-polarised): 17 s on 4 vCPUs (Intel Xeon).", "NumPy and SciPy, dipolar sum over the spin density: 4 s on 4 vCPUs (Intel Xeon).", "r²SCAN single point with force-theorem magnetic anisotropy, continued from the converged state, 2 runs (9 atoms, 375 k-points, spin-polarised): 2.1 min (3,000-point k-mesh for the non-self-consistent bands) and 4.5 min (10,125-point k-mesh for the non-self-consistent bands) on 4 vCPUs (Intel Xeon).", "Together these used 28 vCPU-minutes."]}}